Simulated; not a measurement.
{"formula": "UO2At", "space_group": "Cmcm", "property": "altermagnetism and spin splitting", "method": {"name": "r²SCAN+rVV10", "program": "dft", "known_error": "Its classing of a given order agreed with a second analysis for all 137 antiferromagnets in our tests, so it is as sure as the calculated order and structure."}, "notes": ["These values belong to the calculated collinear order, which may well not be the real one, and another order would have others.", "In the calculated order, spins are opposed in half of the U–U pairs at 3.66 Å and in all at 4.10 Å. The real crystal's pattern can be another.", "The values leave out spin–orbit coupling.", "The remaining notes are on the crystal's structure and ground state.", "Nearly all the compounds of At from which the hull is built are copies of like elements' compounds, so a missing competing phase is likelier than usual.", "Spin–orbit coupling, left out unless a result names it, is strong in At. In our r²SCAN tests it raised four astatides' formation energies by 0.2 eV per At atom, lowered KAtF₄'s by as much, and narrowed the astatides' gaps by up to 0.9 eV.", "A partly filled 5f shell has several states in r²SCAN, and a calculation can end in one that is up to 0.1 eV per atom above the lowest, with another gap and another ranking of the magnetic orders.", "The moments on uranium are the spins alone, without the orbital moment, which opposes the spin and is usually as large or larger. The real moments on uranium, and their order, may be quite different, or they may vanish.", "r²SCAN puts the filled 5f levels of uranium too high and the empty ones too low, so the real gap may be much wider than r²SCAN's, as it was by 1.5 to 2 eV in our tests of three dioxides.", "The ground state's two gaps alone don't show whether spin–orbit coupling has inverted the bands.", "r²SCAN+rVV10 can choose the wrong magnetic order, or give one to a crystal that really has none."], "caution": "The crystal's structure or ground state is in some doubt; see the notes after the results.", "structure": {"cell": {"a": 4.13, "b": 22.363, "c": 4.102}, "sites": [["U", "4c", 0, 0.0679, 0.25], ["O", "4c", 0, 0.5684, 0.25], ["O", "4c", 0, 0.967, 0.25], ["At", "4c", 0, 0.8186, 0.25]], "relaxed_in": "r²SCAN+rVV10", "starting_structure": "a guess, made by putting other elements into another crystal's structure, with its cell estimated from like compounds, by learned potentials and a fit to DFT's volumes"}, "values": {"is_altermagnet": false, "largest_spin_moment_within_a_sphere_μB": 0.88}, "ground_state": {"method": "r²SCAN+rVV10", "program": "dft", "energy_above_hull_meV_per_atom": 55, "magnetic_order": "antiferromagnetic"}, "notes_on_the_results": {"notes": ["It isn't an altermagnet, since a translation takes one spin's atoms to the other's, which makes the two spins' bands the same at every k-point. None of the orders that were searched is one.", "The remaining notes are on the crystal's structure and ground state.", "In its magnetic order, a distortion strains the crystal by up to 0.2% and shifts atoms by up to 0.06 Å, which is averaged out in the structure that is given."]}}